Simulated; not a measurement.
{"formula": "Ba4ZnGa3", "space_group": "Pmm2", "property": "plasma frequency and Fermi velocity", "method": {"name": "r²SCAN", "program": "The DFT code and BoltzTraP2 26.3.1", "known_error": "In our tests on 28 metals, its plasma frequencies missed the measured ones by 13% in the median and were mostly too high, most of all in the magnets Fe and FeSn, at 1.7 and 2.6 times the measured."}, "notes": ["BoltzTraP2 interpolated the bands from 350 irreducible k-points. The sums over the Fermi surface are at 300 K, without spin–orbit coupling. The plasma frequency is Drude's, unscreened. All electrons are taken to have one mean free path λ, which isn't calculated. Correlations that make electrons heavier are left out.", "These are the figures of the magnetic order that is given, and can change much with that order."], "caution": "The crystal's structure or ground state is in some doubt; see the notes after the results.", "values": {"plasma_frequency_eV": 2.57, "rms_fermi_velocity_1e5_m_per_s": 3.38, "resistivity_times_mean_free_path_1e-16_ohm_m2": 27.0, "lowest_plasma_frequency_eV": 1.59, "highest_plasma_frequency_eV": 3.64, "resistivity_times_mean_free_path_along_best_axis_1e-16_ohm_m2": 14.2, "resistivity_times_mean_free_path_along_worst_axis_1e-16_ohm_m2": 60.5, "spin_polarisation_of_current_percent": -26}, "structure": {"cell": {"a": 4.606, "b": 5.376, "c": 11.168}, "sites": [["Ba", "1a", 0, 0, 0], ["Ba", "1b", 0, 0.5, 0.4975], ["Ba", "1c", 0.5, 0, 0.7029], ["Ba", "1d", 0.5, 0.5, 0.2025], ["Zn", "1a", 0, 0, 0.3116], ["Ga", "1b", 0, 0.5, 0.8007], ["Ga", "1c", 0.5, 0, 0.3927], ["Ga", "1d", 0.5, 0.5, 0.9002]], "relaxed_in": "r²SCAN", "starting_structure": "a calculated one from the Alexandria database"}, "ground_state": {"method": "r²SCAN", "program": "dft", "energy_above_hull_meV_per_atom": 31, "magnetic_order": "ferromagnetic", "kind_of_order_is_decided_in_this_method": false}, "notes_on_the_results": {"notes": ["The plasma frequency is 3.64 eV along a, 1.99 along b and 1.59 along c, with a root mean square of 2.57.", "The resistivity times λ is 14.2 × 10⁻¹⁶ Ω m² along a, 41.4 along b and 60.5 along c, with a harmonic mean of 27.0.", "The mean plasma frequency is 1.56 eV for the majority spin and 2.04 eV for the minority spin, which add in squares. In these sums the two spins have 0.36 and 0.40 states per eV and atom, with root-mean-square velocities of 2.97 and 3.72 × 10⁵ m/s. With one relaxation time, the current's spin polarisation is 26%, in favour of the minority spin.", "The remaining notes are on the crystal's structure and ground state.", "The magnetic order is undecided, since the lowest states are too close to rank with confidence. DFT often gives a metal weak moments that the real one lacks, so this one's may not be real."]}, "run_times": {"this_property": ["r²SCAN single point with band energies, 5 runs (8 atoms, 336 k-points, spin-polarised): from 35 s (bands at 56 k-points) to 60 s (bands at 320 k-points) on 16 vCPUs (AMD EPYC), summing to 4.0 min.", "BoltzTraP2, band interpolation and Boltzmann transport, 3 runs (8 atoms, 10 bands): from 3 s (56 irreducible k-points) to 3 s (350 irreducible k-points) on 4 vCPUs (Intel Xeon), summing to 9 s.", "Together these used 65 vCPU-minutes."]}}